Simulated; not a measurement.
{"molecule": "WCl5(OH2)", "what": "The cross section and rate for the ionisation of aquapentachlorotungsten by electrons, with its polarisability, in the gas", "formula": "H2Cl5OW", "ligands": {"OH2": "aqua"}, "about": "Each species is calculated as one molecule in vacuum, in its lowest form found. Molecules are chosen to fill series, and some have never been made.", "series": ["The ions of MCl5(OH2), in the gas", "The ions of WCl5L (L neutral), in the gas"], "method": {"structure": "The lowest form found of the neutral, a doublet, from starts that the learned potential OrbMol-v2 proposed. It was relaxed in ωB97X-D3(BJ), in PySCF.", "cross_section": "The binary-encounter-Bethe (BEB) model of Kim and Rudd (Phys. Rev. A 50, 3954), a formula with no fitted constant, on the binding and kinetic energies of Hartree–Fock orbitals from PySCF 2.15.1. Those are in def2-TZVP. The level with the largest share (88%) of the orbital that ωB97X-D3(BJ)'s ion lacks is moved to ωB97M-V's vertical ionisation energy, as is any that lies above that, and the others keep Hartree–Fock's energies, which are often too deep. The rates depend strongly on those levels, so they're rougher than the peak. It's the total over all the ions that a collision gives, but leaves out excitation followed by autoionisation. Orbitals of like energies are listed together. Atoms beyond Ne have that basis uncontracted, and SBKJC core potentials, after Huo and Kim (Chem. Phys. Lett. 319, 576). Ionisation from those cores is left out.", "on_G₀W₀'s_levels": "The same sum, on ωB97X-D3(BJ)'s orbitals in that basis, with their binding energies from PySCF's G₀W₀ (density-fitted, by analytic continuation), and with no level moved. Each estimates a band of the photoelectron spectrum, without spin–orbit coupling, though beyond about 20 eV a real band often breaks up into satellites. Levels that DFT puts deeper than 40 eV only keep DFT's energies, and are marked so. A level's make-up is Löwdin's, in the free atoms' orbitals. Each spin has levels of its own, which only roughly stand for the ion's multiplets.", "dipole_and_polarisability": "ωB97M-V without its VV10 term, in PySCF, with all electrons in x2c-TZVPPall and diffuse functions. The polarisability is the electronic part alone, from the dipole in small static fields."}, "checks_against_measurements": ["On 1 measured peak cross section of a transition metal's compound, BEB on Hartree–Fock's levels is off by 0.30 Å² (2.0%), but that is too few to judge. BEB on G₀W₀'s levels is off by 9.7%.", "The rates, and the cross sections away from the peak, aren't checked.", "On 23 measured first photoelectron bands of transition metals' compounds (mostly closed shells), G₀W₀ is off by a mean of 0.25 eV (2.6%) and at most 0.7 eV, which passes the limit of 5% that was set beforehand. Their deeper levels aren't checked.", "On 16 measured polarisabilities (of hydrides, halides, three metallocenes and OsO4), ωB97M-V is off by a mean of 0.31 Å³ (3.6%), which passes the limit of 6% that was set beforehand, as do its trends. It had no case like this one, so this counts as unchecked."], "doubts": ["Some of these results are doubtful; see the notes after them."], "vertical_ionisation_energy_eV": {"ωB97M-V": 8.69, "PBE0-D3(BJ)": 8.37, "r²SCAN-D4": 8.08, "B2GP-PLYP-D3(BJ)": 8.15}, "Hartree–Fock_orbitals_[binding_eV,kinetic_eV,electrons]": [[11.0, 40.6, 1, "moved to the ionisation energy"], [11.7, 26.1, 2], [12.0, 25.1, 1], [12.4, 25.0, 6], [12.7, 25.0, 3], [13.4, 25.9, 2], [14.2, 23.2, 3], [14.3, 27.2, 2], [14.7, 25.3, 2], [15.2, 28.4, 2], [15.3, 21.2, 2], [15.9, 26.7, 2], [16.4, 33.7, 1], [16.6, 26.7, 2], [18.0, 55.4, 2], [20.0, 53.6, 2], [22.8, 49.3, 2], [29.3, 15.7, 4], [29.8, 16.2, 4], [30.6, 14.4, 2], [40.1, 71.9, 2], [57.1, 50.6, 2], [58.5, 50.4, 2], [59.5, 50.2, 2], [99.0, 37.0, 2], [562.8, 794.4, 2]], "BEB_cross_section_Å²": {"10 eV": 0.104, "12 eV": 0.292, "15 eV": 2.2, "20 eV": 7.18, "30 eV": 14.1, "50 eV": 19.8, "70 eV": 21.0, "100 eV": 20.5, "200 eV": 16.2, "500 eV": 9.48, "1000 eV": 5.73}, "its_peak": {"eV": 74, "Å²": 21.1}, "BEB_rate_coefficient_for_Maxwellian_electrons_m³_per_s": {"kT = 2 eV": {"value": 3.5e-16, "with_the_methods'_highest_and_lowest_ionisation_energies": [3.5e-16, 4.1e-16]}, "kT = 3 eV": {"value": 3.3e-15, "with_the_methods'_highest_and_lowest_ionisation_energies": [3.3e-15, 3.6e-15]}, "kT = 5 eV": {"value": 2.5e-14, "with_the_methods'_highest_and_lowest_ionisation_energies": [2.5e-14, 2.5e-14]}, "kT = 10 eV": {"value": 1.4e-13, "with_the_methods'_highest_and_lowest_ionisation_energies": [1.4e-13, 1.4e-13]}}, "on_G₀W₀'s_levels": {"G₀W₀_levels_[binding_eV,kinetic_eV,electrons,make-up]": [[8.5, 43.8, 1, "49% W 5d, 49% Cl 3p"], [10.8, 26.5, 2, "100% Cl 3p"], [11.1, 25.5, 1, "99% Cl 3p"], [11.4, 25.4, 7, "99% Cl 3p"], [11.6, 25.3, 2, "99% Cl 3p"], [12.2, 28.0, 2, "90% Cl 3p"], [12.9, 24.0, 2, "96% Cl 3p"], [13.0, 29.4, 2, "88% Cl 3p"], [13.1, 22.7, 1, "77% Cl 3p, 22% W 5d"], [13.4, 30.0, 2, "69% Cl 3p"], [13.8, 22.0, 1, "72% Cl 3p, 27% W 5d"], [13.8, 25.3, 2, "62% Cl 3p, 37% W 5d"], [13.8, 29.1, 2, "78% Cl 3p"], [14.2, 27.6, 2, "66% Cl 3p, 22% W 5d"], [14.9, 28.0, 2, "66% Cl 3p"], [15.7, 48.3, 2, "65% O 2p, 20% Cl 3p"], [17.8, 53.2, 2, "74% O 2p"], [21.2, 50.1, 2, "70% O 2p, 26% H 1s"], [24.5, 15.8, 4, "92% Cl 3s"], [25.0, 16.2, 4, "93% Cl 3s"], [25.6, 14.5, 2, "79% Cl 3s"], [34.8, 72.3, 2, "71% O 2s, 24% H 1s"], [52.0, 50.3, 4, "98% W 5p", "DFT's"], [52.7, 50.2, 2, "98% W 5p", "DFT's"], [88.2, 37.4, 2, "98% W 5s", "DFT's"], [526.0, 793.8, 2, "100% O 1s", "DFT's"]], "BEB_cross_section_Å²": {"10 eV": 0.117, "12 eV": 0.742, "15 eV": 3.98, "20 eV": 10.1, "30 eV": 18.0, "50 eV": 24.0, "70 eV": 25.0, "100 eV": 24.0, "200 eV": 18.7, "500 eV": 10.8, "1000 eV": 6.49}, "its_peak": {"eV": 70, "Å²": 25.0}, "BEB_rate_coefficient_for_Maxwellian_electrons_m³_per_s": {"kT = 2 eV": 5.9e-16, "kT = 3 eV": 5.2e-15, "kT = 5 eV": 3.5e-14, "kT = 10 eV": 1.8e-13}, "agreement": "Its first level, at 8.53 eV, is 1% below ωB97M-V's vertical ionisation energy without its spin–orbit shift. Its peak is 19% above that on Hartree–Fock's levels, and its rate at kT = 3 eV is 56% above theirs."}, "in_ωB97M-V": {"dipole_moment_D": 3.79, "mean_polarisability_Å³": 19.3}, "atoms_in_ωB97X-D3(BJ)_Å": "W 0.000 0.000 0.000; Cl -1.071 -1.944 -0.581; Cl -0.182 -0.633 2.222; Cl 2.096 -0.740 -0.213; Cl 0.390 2.128 0.639; Cl -0.166 0.689 -2.207; O -2.142 0.684 0.189; H -2.621 0.152 0.838; H -2.601 0.618 -0.659", "notes_on_the_results": {"doubts": ["ωB97M-V lies 0.33 eV outside the other functionals' range for the vertical ionisation energy, so the main value is unsure. In smaller compounds of transition metals where it did so, CCSD(T) usually lay towards the others."]}, "run_times": ["ωB97X-D3(BJ) relaxations of a neutral species, with its vibrations, and its single points in four functionals and with spin–orbit coupling, and its ions at that structure, its Hartree–Fock orbitals and its dipole in small fields, in PySCF (9 atoms): 2,908 s on 8 vCPUs (AMD EPYC).", "ωB97X-D3(BJ) single points of a neutral and its cation, with the neutral's Hartree–Fock orbitals and G0W0 levels, in PySCF (9 atoms): 260 s on 8 vCPUs (Intel Xeon)."]}